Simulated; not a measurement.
{"step": "cyclo[C(CCH)CCHCHCHCH]* → cyclo[C(C)CCHCHCHCH]* + CH*", "face": "Mo(110)", "about": "Part of a network of reactions for the thermal atomic layer deposition of Mo on itself. The slab was cut from the crystal at rev-vdW-DF2's lattice (a = 3.149 Å), and is 6.7 Å thick, with its lowest 50% of atoms held. In rev-vdW-DF2's tests of this slab with Cl, CO and an adatom, a finer k-mesh than the energies' moved an energy of adsorption by up to 0.03 eV (1.5%), a wider cell (where the site was the same) by 0.02 eV (0.8%), and more held layers by 0.02 eV (0.9%), where the percentages are of those energies' mean size. ", "method": "Plane-wave PAW DFT in our DFT code. rev-vdW-DF2 made the structures and vibrations, from starts that learned potentials proposed, and r²SCAN+rVV10, optB88-vdW and RPBE are single points on those structures. optB88-vdW is close kin to rev-vdW-DF2, so their agreement shows little, and RPBE has no dispersion, so it binds large fragments too weakly. A star marks what is adsorbed. Each fragment is alone in its cell on a clean face, where a film that grows is crowded and rough. Energies are electronic, with no zero-point energy unless they say so. The slab is Mo64, with its lowest 32 atoms held, in a cell of 1.12 nm² by 22.5 Å, with a dipole correction. Its k-mesh is 2×2 shifted for structures and 3×3 for energies, which are extrapolated from a Gaussian smearing of 0.2 eV. Each energy had a search for lower electronic states. rev-vdW-DF2's also tested for a magnet, and the other methods have spin only where it found one. Wavenumbers are with the slab held still, so by the reduced mass the stretch of a bond to one of its atoms is too low, by up to about half where that atom is much the lighter. Reactants and products are each at their lowest found, and apart, from runs that aren't among those timed here. Atoms count as bonded within 1.22 times the sum of their covalent radii plus 0.1 Å, and hollows of different stacking aren't told apart.", "search": "The learned potential PET-MAD began 18 scans and 40 guesses with the bonds half made, and refined the lowest, which it also tried at 24 other places. Another learned potential climbed from 32 copies of the lowest tops. DFT tried 3 of the lowest paths, and a lower one may exist. Moves between sites and conformers are taken to be faster than the step. One calculator jumped between all these structures, which is the likely cause of any warning on its trajectory's energy.", "known_errors": ["Against 15 barriers of small molecules on Ru, Rh, Ir and NiAl, derived from measurements (three are those of functionals that match molecular beams, one of them RPBE), the mean absolute error was 0.41 eV (46% of the mean size) in rev-vdW-DF2, 0.50 (55%) in r²SCAN+rVV10, 0.35 (39%) in optB88-vdW and 0.16 (18%) in RPBE. On average rev-vdW-DF2 put the 7 from the gas 0.56 eV (77%) too low, the 5 splittings on the surface 0.29 eV (31%) too low and the 3 recombinations 0.28 eV (22%) too high. In rev-vdW-DF2, 29 differences between them of over 0.2 eV (0.87 on average) were 58% off, and 86% had the right sign. So rev-vdW-DF2 missed our pass mark (0.2 eV and 25%, with differences under 50% off and 85% right in sign). RPBE met it. Trends between faces are barely tested. No measured case had a halogen, a precursor or a large ligand, or was on Mo or a silicide.", "A random 162 steps were searched again on PET-MAD alone, about three times as hard and from another seed. In rev-vdW-DF2 its top was over 0.1 eV lower (about 14% of a typical barrier) in 24, and that much higher in 11. Only 10 of the lower ones were converged saddles that lead to the products, and those were at most 0.5 eV lower.", "As a test of the program alone, VASP made r²SCAN+rVV10 single points on the same structures for 1099 steps of smaller fragments without spin. Its barriers differed from our DFT code's by a mean 0.004 eV (0.6% of their mean size), and by at most 0.03."], "outcome": "The top is a saddle that was converged on DFT's forces, with a negative curvature along its mode. DFT relaxations from its two sides gave the structures before and after it. Those could stop at 0.05 eV/Å, so either may be a shelf and no true minimum.", "top_above_the_reactants_eV": {"rev-vdW-DF2": 1.12, "r²SCAN+rVV10": 1.16, "optB88-vdW": 1.12, "RPBE": 1.15, "range": "0.04 eV, 4% of their mean size (0.04 eV without RPBE)"}, "reaction_energy_eV": {"rev-vdW-DF2": -0.04, "r²SCAN+rVV10": -0.11, "optB88-vdW": -0.08, "RPBE": -0.06, "range": "0.07 eV, of values near zero (0.07 eV without RPBE)", "signs": "agree"}, "rates": {"about": "By transition-state theory, at kT/h over the highest in free energy of the top and the two sides, with no tunnelling, diffusion or count of equivalent paths. Where two fragments meet, a constant is per site, and is to be multiplied by both coverages. The adsorbate's atoms vibrate harmonically on a rigid slab, with imaginary modes and those under 50 cm⁻¹ raised to that, which understates the entropy of what is loosely bound.", "°C": [200, 300, 400], "forward": {"rev-vdW-DF2_zero_point_change_to_the_top_eV": -0.08, "rev-vdW-DF2_prefactor_over_the_top_at_300_°C_per_s": "8.7e+12", "log10_rate_constant_per_s": {"rev-vdW-DF2": [1.8, 3.8, 5.2], "r²SCAN+rVV10": [1.3, 3.4, 4.8], "optB88-vdW": [1.8, 3.8, 5.2], "RPBE": [1.5, 3.5, 5.0], "range": [0.5, 0.4, 0.4], "range_without_RPBE": [0.5, 0.4, 0.4]}}, "backward": {"rev-vdW-DF2_zero_point_change_to_the_top_eV": -0.01, "rev-vdW-DF2_prefactor_over_the_top_at_300_°C_per_s": "6.8e+12", "log10_rate_constant_per_s": {"rev-vdW-DF2": [0.5, 2.7, 4.2], "r²SCAN+rVV10": [-0.7, 1.7, 3.4], "optB88-vdW": [0.2, 2.4, 4.0], "RPBE": [0.1, 2.4, 3.9], "range": [1.2, 1.0, 0.8], "range_without_RPBE": [1.2, 1.0, 0.8]}}}, "in_rev-vdW-DF2": {"apart": {"cyclo[C(CCH)CCHCHCHCH]*": "C to 3 Mo (×3); C to 1 Mo (×5)", "CH*": "C to 4 Mo", "cyclo[C(C)CCHCHCHCH]*": "C to 3 Mo (×2); C to 1 Mo (×4); C to 2 Mo"}, "along_the_path": {"before": {"eV_against_the_top_on_the_structures_mesh": -0.86, "parting_C1–C3_Å": 1.43, "bonded": "C to 3 Mo (×3); C to 1 Mo (×3); C to 2 Mo (×2)"}, "top": {"eV_against_the_top_on_the_structures_mesh": 0.0, "parting_C1–C3_Å": 2.04, "bonded": "C to 3 Mo (×3); C to 1 Mo (×3); C to 2 Mo (×2)"}, "after": {"eV_against_the_top_on_the_structures_mesh": -0.69, "parting_C1–C3_Å": 2.96, "bonded": "C to 3 Mo (×3); C to 1 Mo (×4); C to 2 Mo"}}, "at_the_top": {"bonds_to_the_slab_Å": {"C1–Mo(s)": [2.1, 2.13, 2.43], "C3–Mo(s)": [2.07, 2.16, 2.18], "C4–Mo(s)": [2.13], "C5–Mo(s)": [2.2, 2.35, 2.63], "C6–Mo(s)": [2.2], "C8–Mo(s)": [2.53, 2.68], "C10–Mo(s)": [2.4], "C12–Mo(s)": [2.45, 2.62]}, "own_bonds_Å": {"C3–C4": 1.47, "C4–C5": 1.48, "C5–C6": 1.48, "C6–C8": 1.45, "C8–C10": 1.44, "C4–C12": 1.47, "C10–C12": 1.45}, "bader_charge_e": -2.54, "bader_charges_e": {"C1": -0.78, "C3": -0.7, "C4": -0.1, "C5": -0.46, "C6": -0.2, "C8": -0.16, "C10": -0.17, "C12": -0.21}, "work_function_eV": {"clean": 4.84, "with_it": 4.41}, "d_band_centre_of_the_bonded_atoms_when_clean_eV": -0.21, "largest_move_of_a_slab_atom_Å": 0.22, "wavenumbers_cm-1": "356i 135 178 207 221 275 318 392 445 458 480 526 542 560 581 659 667 686 700 785 808 835 862 907 927 968 1078 1089 1124 1180 1256 1286 1355 1369 2900 3017 3040 3060 3075", "structure_Å": "C1 0.00 0.00 1.42; H2 0.01 0.06 2.52; C3 0.22 -2.02 1.32; C4 0.04 -3.31 2.01; C5 1.14 -4.27 1.76; C6 0.92 -5.66 2.23; H7 1.72 -6.18 2.76; C8 -0.43 -6.16 2.36; H9 -0.57 -7.14 2.83; C10 -1.56 -5.28 2.31; H11 -2.48 -5.57 2.83; C12 -1.32 -3.86 2.07; H13 -2.13 -3.16 2.31; Mo(s) 1.66 -1.18 0.11; Mo(s) 0.75 1.42 0.06; Mo(s) -1.20 -1.06 0.01; Mo(s) -0.18 -3.64 -0.08; Mo(s) 2.59 -3.78 0.19; Mo(s) 0.77 -6.31 0.14; Mo(s) -1.90 -6.21 0.12; Mo(s) -2.92 -3.63 0.02"}}, "run_times": ["a search for a fragment's poses with the learned potential PET-MAD (77 atoms): 180 s on 16 vCPUs (AMD EPYC).", "a search for a step's saddles with the learned potential PET-MAD (77 atoms): 544 s on 16 vCPUs (AMD EPYC).", "rev-vdW-DF2 search for a saddle and its ends in our DFT code, with the learned potential PET-MAD choosing the steps, 2 runs (77 atoms): 395 to 702 s each on 16 vCPUs (AMD EPYC).", "rev-vdW-DF2 relaxation of a slab in our DFT code (64 atoms): 29 s on 16 vCPUs (AMD EPYC).", "rev-vdW-DF2 single point on a slab in our DFT code, with a search for lower electronic states, 3 runs (64 to 77 atoms): 19 to 395 s each on 16 vCPUs (AMD EPYC).", "r²SCAN+rVV10 single point on a slab in our DFT code, with a search for lower electronic states, 2 runs (64 to 77 atoms): 123 to 194 s each on 16 vCPUs (AMD EPYC).", "optB88-vdW single point on a slab in our DFT code, with a search for lower electronic states, 2 runs (64 to 77 atoms): 37 to 70 s each on 16 vCPUs (AMD EPYC).", "RPBE single point on a slab in our DFT code, with a search for lower electronic states, 2 runs (64 to 77 atoms): 32 to 47 s each on 16 vCPUs (AMD EPYC).", "searches for saddles and their ends with a learned potential, and not DFT (77 atoms): 19 s on one shared H100.", "rev-vdW-DF2 force constants of an adsorbate by finite differences in our DFT code, 3 runs (77 atoms): 352 to 565 s each on 16 vCPUs (AMD EPYC)."]}